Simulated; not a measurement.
{"formula": "Rb4LaNp3O12", "space_group": "Im-3m", "property": "refractive index and optical absorption", "method": {"name": "r²SCAN by independent particles, moved to HSE06's gap, without excitons, local fields, phonons or spin–orbit coupling", "program": "dft", "known_error": "In our test on PbTe, whose gap spin–orbit coupling nearly closes, this method falsely made it a solar cell of 28% efficiency."}, "notes": ["Spin–orbit coupling, which is left out, splits a partly filled f shell, and may change the gap and this spectrum markedly.", "The onsets share the error of HSE06's gap. We have no test on such magnets, and in our tests on four magnetic dioxides of actinides HSE06 missed the measured gap by 0.3 eV on average.", "The remaining notes are on the crystal's structure and ground state.", "A partly filled 5f shell has several states in r²SCAN, and a calculation can end in one that is up to 0.1 eV per atom above the lowest, with another gap and another ranking of the magnetic orders.", "The ground state's moments on neptunium are the spins alone, without the orbital moments that spin–orbit coupling brings. The real moments on neptunium, and their order, may be quite different, or they may vanish.", "r²SCAN puts the filled 5f levels of neptunium too high and the empty ones too low, so the real gap may be much wider than r²SCAN's, as it was by 1.5 to 2 eV in our tests of three dioxides.", "The ground state's band edges weren't searched for again with spin–orbit coupling, so its gap with that may be too wide. The ground state's two gaps alone don't show whether spin–orbit coupling has inverted the bands.", "With spin–orbit coupling a gap in r²SCAN is usually too narrow, unless the bands are inverted, so it needn't be nearer the real one than the gap without.", "r²SCAN can choose the wrong magnetic order, or give one to a crystal that really has none."], "caution": "Some of these results are doubtful; see the notes after them.", "structure": {"cell": {"a": 8.72}, "sites": [["Rb", "8c", 0.25, 0.25, 0.25], ["La", "2a", 0, 0, 0], ["Np", "6b", 0, 0.5, 0.5], ["O", "12d", 0.25, 0, 0.5], ["O", "12e", 0.2735, 0, 0]], "relaxed_in": "r²SCAN", "starting_structure": "a calculated one from the Alexandria database"}, "values": {"refractive_index_at_long_wavelengths": 2.01, "electronic_permittivity": 4.06, "refractive_index_at_589_nm": 2.08, "abbe_number": 18, "onset_of_direct_absorption_at_1_per_μm_eV": 2.96, "onset_above_band_gap_eV": 0.07, "onset_of_direct_absorption_at_10_per_μm_eV": 3.24, "direct_absorption_at_589_nm_per_μm": 0, "efficiency_of_an_ideal_solar_cell_0.5_μm_thick_by_direct_absorption_percent": 4.1}, "ground_state": {"method": "r²SCAN", "program": "dft", "energy_above_hull_meV_per_atom": 23, "magnetic_order": "antiferromagnetic", "kind_of_order_is_decided_in_this_method": false}, "notes_on_the_results": {"notes": ["Spin–orbit coupling takes much of r²SCAN's gap, so this spectrum, which lacks it, may be far from the real one.", "Every transition is moved up by 2.24 eV, which makes the least direct gap 2.90 eV, as in HSE06. That is also its band gap, to within 0.02 eV. The calculated cell, of 40 atoms, is nearly 8 copies of a smaller one, whose bands it folds together, so the least direct gap here may be an indirect gap of that smaller cell.", "The transition across r²SCAN's least direct gap is forbidden or nearly so: its Kane energy 2|p|²/m is under 0.01 eV. No transition at that point up to 3.0 eV higher has a mean Kane energy of 1 eV.", "Some polarisation reaches 1 per μm at 2.93 eV, and at 3.19 eV all of them do, a spread of 0.26 eV. In between, the strongest absorption falls back to 0.90 per μm, at 3.06 eV.", "Up to 10 eV, the mean ε₂, smoothed by 0.1 eV, has peaks of 1.4 at 3.3 eV, 3.1 at 5.5 eV and 4.6 at 8.4 eV.", "Sunlight (AM1.5G) offers 2.5 mA/cm² above the band gap of 2.89 eV, of which a film 500 nm thick on a mirror, with no reflection at its front, absorbs 1.7. With only the radiative loss of a perfect absorber with that gap, a film's efficiency would be 4.1%. That is as uncertain as the absorption near the edge.", "The shift exceeds the gap that it corrects, so the strength of the absorption near the edge is uncertain. Where that absorption is strong, the index is uncertain too, even at long wavelengths. In a magnet one shift for all transitions is crude, and those within an ion's own shell, which colour many such crystals, are missing. Its magnetic order, with its orbitals, has less symmetry than the given structure, and so adds to any difference between polarisations. Domains, or warmth, would average that part out. With Np, spin–orbit coupling could lower the edge by anything from almost nothing to about 1.2 eV, and no value from this spectrum is corrected for that. If p, d or f levels of Np form a band edge, spin–orbit coupling mixes them, which can brighten a weak or forbidden transition, though not one that parity forbids, and can shrink the spread between polarisations. r²SCAN misplaces the f levels of La and Np, so the transitions from or to them are unreliable.", "The order of its spins splits polarisations that the given structure makes alike, so the spread of the onsets is unsure, and the birefringence may owe something to that order.", "The remaining notes are on the crystal's structure and ground state.", "The magnetic order is undecided, since the lowest states are too close to rank with confidence.", "The gap depends on the order: in r²SCAN and on the same k-points, another state, with a net moment of 2.0 μB per formula unit, has a gap that is 0.15 eV narrower.", "In its magnetic order, a distortion shifts atoms by up to 0.09 Å, which is averaged out in the structure that is given."]}, "run_times": {"this_property": ["HSE06 single point with band energies, 2 runs (40 atoms, 16 k-points, bands at 3 k-points, spin-polarised): 16 to 19 min each on 32 vCPUs (Intel Xeon).", "PBEsol+U single point, 2 runs (40 atoms, 4 k-points, spin-polarised): 35 to 47 s each on 4 vCPUs (Intel Xeon).", "PBEsol+U search for the lowest filling of the orbitals (40 atoms, 4 k-points, spin-polarised, light settings): 7.6 min on 4 vCPUs (Intel Xeon).", "r²SCAN single point with independent-particle optics, 2 runs (40 atoms, 75 k-points, spin-polarised): 2.9 min (1 k-point for the optics, 149 empty bands) and 90 min (230 empty bands, k·p interpolation between the k-points) on 16 vCPUs (Intel Xeon).", "Together these used 44 vCPU-hours."]}}